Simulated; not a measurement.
{"formula": "Sr2ZrTiO6", "space_group": "P4mm", "property": "Bader charges", "method": {"name": "r²SCAN, with Bader's analysis of the density", "program": "our DFT code", "known_error": "In our tests on over 100 crystals, our DFT code's and VASP's mean charges of an element differed by 0.01 e in the median, and by about 0.3 e at most, in perchlorates, where our DFT code's match a calculation with all the electrons."}, "notes": ["Sites are numbered by element in the order of the structure's list, and are given only where an element's atoms differ by 0.05 e or more.", "A Bader charge is not an oxidation state: in a salt it's usually smaller, and in an alloy it also counts how the atoms share the space.", "Our own script averages the atoms' charges, and gives any maximum of the density on a bond between two like atoms of a non-metal or metalloid to those atoms.", "The remaining notes are on the crystal's structure and ground state.", "The gap in r²SCAN is typically 20 to 30% too narrow, by our tests."], "structure": {"cell": {"a": 4.024, "c": 8.149}, "sites": [["Sr", "1a", 0, 0, 0], ["Sr", "1a", 0, 0, 0.467], ["Zr", "1b", 0.5, 0.5, 0.7224], ["Ti", "1b", 0.5, 0.5, 0.2239], ["O", "1b", 0.5, 0.5, 0.4469], ["O", "1b", 0.5, 0.5, 0.9712], ["O", "2c", 0.5, 0, 0.2099], ["O", "2c", 0.5, 0, 0.6912]], "relaxed_in": "r²SCAN", "starting_structure": "a calculated one from the Materials Project"}, "values": {"mean_charges_e": {"Sr": 1.63, "Zr": 2.63, "Ti": 2.32, "O": -1.37}, "charges_of_unlike_sites_e": {"O1": -1.3, "O2": -1.41, "O3": -1.35, "O4": -1.41}, "mean_basin_volumes_Å3": {"Sr": 16.6, "Zr": 9.6, "Ti": 6.9, "O": 13.7}}, "ground_state": {"method": "r²SCAN", "program": "our DFT code", "energy_above_hull_meV_per_atom": 47, "magnetic_order": "none"}, "notes_on_the_results": {"notes": ["The remaining notes are on the crystal's structure and ground state.", "Another structure of this formula, one from the Materials Project in space group I4/m, lies 33 meV per atom below the crystal."]}, "run_times": {"this_property": ["Our DFT code, r²SCAN single point with Bader charges (10 atoms, 294 k-points): 16 s on 4 vCPUs (AMD EPYC)."]}}